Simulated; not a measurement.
{"formula": "Ca11(CN2)2N6", "space_group": "P4_2/mnm", "property": "large polarons", "method": {"name": "r²SCAN, by Fröhlich's model and Feynman's solution of it, from the band masses, the Born charges and the vibrations at Γ", "program": "dft", "known_error": "In our tests on six simple semiconductors and halides, the electrons' coupling lay within 20% of the value that follows from measurements in five (listed by Devreese, arXiv:cond-mat/0004497) and was half of it in CuCl (whose measured phonon we took from memory), and holes, edges of d or f bands and compounds of Pb, Bi or Po weren't tested."}, "notes": ["Masses are in electron masses, at the polar phonons' energy from each band edge, and α is the Fröhlich coupling. The model leaves out short-range forces, which can trap a carrier whatever its α.", "The remaining notes are on the crystal's structure and ground state.", "The gap in r²SCAN is typically 20 to 30% too narrow, by our tests."], "caution": "Some of these results are doubtful; see the notes after them.", "structure": {"cell": {"a": 14.449, "c": 3.594}, "sites": [["Ca", "2a", 0, 0, 0], ["Ca", "4f", 0.1671, 0.1671, 0], ["Ca", "8i", 0.1188, 0.6072, 0], ["Ca", "8i", 0.2953, 0.4801, 0], ["C", "4g", 0.1838, 0.8162, 0], ["N", "4g", 0.1234, 0.8766, 0], ["N", "4g", 0.2438, 0.7562, 0], ["N", "4g", 0.4103, 0.5897, 0], ["N", "8i", 0.0283, 0.3109, 0]], "relaxed_in": "r²SCAN", "starting_structure": "a calculated one from the Materials Project"}, "values": {"electron_frohlich_coupling": 1.68, "electron_polaron_binding_meV": 89, "electron_polaron_mass_m_e": 0.79, "hole_frohlich_coupling": 4.03, "hole_polaron_binding_meV": 219, "hole_polaron_mass_m_e": null, "mean_longitudinal_polar_phonon_meV": 52}, "ground_state": {"method": "r²SCAN", "program": "dft", "energy_above_hull_meV_per_atom": 3, "magnetic_order": "none"}, "notes_on_the_results": {"notes": ["ε∞ is 5.01 and ε₀ is 15.5, and 1/ε∞ − 1/ε₀, as a mean over directions, is 0.135. The longitudinal polar modes that screen most lie between 23 and 72 meV. One mean stands for them only roughly.", "Electrons, at Γ: the conductivity mass is 0.57, and α uses ⟨√m⟩² = 0.55. Summed over the polar modes, α is 1.68, and with a mean phonon of 52 meV the length √(ħ/2mω) is 11.5 Å. The polaron is bound by 89.2 meV, and its mass is 0.79.", "Holes, at Γ: the conductivity mass is 2.1, and α uses ⟨√m⟩² = 3.2. Summed over the polar modes, α is 4.03, and with a mean phonon of 51 meV the length √(ħ/2mω) is 4.8 Å. The polaron is bound by 219 meV, and its mass is 9.8. With the band's anisotropy, the coupling adds to the polaron's mass, to first order, as α = 6.46 would in a round band. By direction and band, the masses run from about 0.70 to 16 or more, so one mass stands for them only roughly. The polaron's mass counts as no value, since at so strong a coupling it rises steeply with any error in α, and the carrier may trap itself.", "Each band within 0.12 eV of an edge is calculated out to 0.4 Å⁻¹ from it, and interpolated smoothly between the calculated directions. The conductivity mass is from the carriers' mean squared speed in those bands, by Boltzmann's weights. Their kT is set to two fifths of the phonons' energy, so that a parabolic band's current would be carried at that energy.", "For the coupling and the range of masses, a band is taken as a parabola in each direction, which understates α and the polaron's mass where it flattens further out. Where it doesn't reach the phonons' energy, the parabola is fitted where it comes nearest to that, and is rough. In the coupling, a split-off band counts by its Boltzmann factor at 300 K, or is left out if it's over 0.04 eV away and flat in some direction. A polaron's mass is the conductivity mass times the factor that Feynman's whole solution gives for the ellipsoid that best fits its band.", "With so narrow a calculated gap, ε∞ and a light band's mass can be far off, and the polarons' values with them."]}, "run_times": {"this_property": ["r²SCAN DFPT Γ-point phonons, permittivity and Born charges with their ground state (46 atoms, 40 k-points, further k-points of its own for the field's response): 6.6 min on 16 vCPUs (AMD EPYC).", "r²SCAN single point with band energies, 2 runs (46 atoms, 16 k-points): 13 s (bands at 4 k-points) and 33 s (bands at 49 k-points) on 16 vCPUs (AMD EPYC).", "Together these used 2.0 vCPU-hours."]}}